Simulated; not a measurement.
{"material": "amorphous SiO₂/largely crystalline HfO₂ with an oxide layer of 75% Be and 25% Ti", "family": "dipole layers between amorphous silica and largely crystalline hafnia", "design": {"dopant": "Ti", "codopant": "Be", "share": 75}, "added_cations_1e14_per_cm2": {"Be": 5.44, "Ti": 1.81}, "method": "Learned potentials made this structure. NEP89 quenched the two films, and PET-MAD relaxed them, and then, with every mass set to 25 u, melted the middle of the stack at 5000 K, held it at 3200 K for 4.5 ps, cooled it to 1400 K in 9 ps and then to 100 K, and relaxed it. r²SCAN at 500 eV (PAW, Γ point, dipole correction) then relaxed it for up to 12 steps, towards 0.12 eV/Å. Atoms tagged 0 stayed where the potentials put them, and those tagged 2 moved as one body. The undoped stacks' and crystalline oxides' values were calculated beforehand in the DFT code, with the same PAW files. A threshold shift is the vacuum step of a blank, which is the same stack with a layer of HfO₂, less this stack's.", "check_against_measurements": "This method missed its check: for six elements, differences between mean shifts were 0.32 V off, where 0.25 was allowed and predicting no change gives 0.44. That supports a large change's direction, and not its size. The other quantities are unchecked. No measured shift was compared for Be. Measured with Ti alone, in other stacks: about +0.25 V for 1 nm of its oxide (Maeng et al., Applied Physics Letters 96, 082905, 2010).", "limits": "There is no silicon channel, gate metal or fixed charge, and the layer was put at the interface by hand. The potentials have no explicit long-range electrostatics. PET-MAD's energies favour large dipoles more than r²SCAN's do, so it probably exaggerates differences between layers. The slab's free faces can set its gap. The melt's height is fixed by an assumed volume for each oxide, which the added thickness mostly repeats.", "note": "This is one small glass. Its step scatters from glass to glass by 0.6 to 1.2 V, depending on the layer, so only the mean of many is a prediction. A state's shares are as the DFT code divides it among the atoms, and another division would give other shares.", "zero_of_the_shifts": "The blank only adds HfO₂ to HfO₂, which should shift nothing, yet its vacuum step lies 0.26 ± 0.05 V from that of the stack with no layer, for an unknown cause. So the zero of these shifts is unsure by about that much, and those from the blank were mostly more negative than the measured ones.", "threshold_shift_of_all_cells_V": {"mean": 0.125, "standard_error": 0.074, "cells": 128, "mean_from_the_stack_with_no_layer": 0.389}, "r2SCAN": {"vacuum_step_hafnia_less_silica_eV": -3.472, "slab_gap_eV": 2.697, "highest_filled_state_shares": {"O": 0.92, "Si": 0.04, "Hf": 0.0, "Ti": 0.01, "Be": 0.02}, "lowest_empty_state_shares": {"O": 0.2, "Si": 0.0, "Hf": 0.1, "Ti": 0.68, "Be": 0.01}, "threshold_shift_V": 1.615, "largest_force_left_eV_per_angstrom": 0.114, "dopants": {"Be": {"effective_coordination_number": 3.19, "oxygen_bond_angstrom": 1.583, "share_of_its_oxygens_on_Si": 0.33, "share_of_its_oxygens_on_Hf": 0.67}, "Ti": {"effective_coordination_number": 3.8, "oxygen_bond_angstrom": 1.826, "share_of_its_oxygens_on_Si": 0.33, "share_of_its_oxygens_on_Hf": 0.44}}, "Si_O_Si_bridges": 42, "oxygens_on_one_Si": 12, "O_O_bonds": 0}, "structure_from_the_learned_potentials": {"cell_angstrom": [10.5, 10.5, 28.0], "elements": "O O Si O Si O O O O O Si Si O O O O O O O Si O O Si O O O O O Si O O O O Si O Si O Si O O Si O O O Si O O O Si O Si Si Si Si Si O O O O O O O O O Si Si Si Si O Si O Si Hf O O O Hf Hf O O O O O O Hf Hf O O O O O O O O O O O O O O O Hf Hf O O Hf Hf O O Hf Hf O O O Hf O O Hf Hf Hf O Hf O O O O O Hf O O Hf Hf O Hf O O O O Hf Hf O O Hf Hf Ti O O O O Be Be Be O Be Be O O O O Ti Be O", "tags": "000100110111100000111011001101010000010101100100101111111100111110000000112212212121222121111221222222112111122221221122112121122211211112121112111111111111111111", "positions_angstrom": [[3.497, 2.172, 6.263], [4.709, 10.22, 8.59], [0.591, 2.062, 8.625], [7.395, 2.567, 9.13], [2.102, 1.363, 6.273], [1.678, 7.81, 5.165], [0.775, 1.759, 10.196], [2.987, 3.631, 11.4], [9.574, 1.588, 8.281], [8.371, 0.692, 10.645], [6.854, 3.949, 9.71], [8.62, 5.699, 11.51], [5.576, 3.954, 10.718], [1.025, 2.388, 5.608], [9.637, 4.157, 6.356], [4.038, 8.484, 5.817], [7.383, 0.137, 8.232], [5.687, 0.768, 6.423], [2.575, 5.501, 17.47], [4.205, 4.603, 11.296], [9.665, 6.503, 10.548], [10.448, 8.305, 8.898], [4.557, 1.008, 9.6], [8.079, 4.486, 10.606], [1.365, 6.654, 7.546], [8.922, 6.267, 7.977], [7.791, 8.021, 9.573], [2.42, 7.934, 9.799], [2.509, 8.99, 5.923], [6.971, 9.287, 11.776], [2.26, 10.498, 5.398], [1.59, 2.019, 12.631], [4.19, 7.248, 8.194], [8.236, 1.189, 9.1], [9.948, 6.637, 5.63], [6.011, 10.142, 7.564], [7.526, 5.428, 5.936], [3.925, 7.287, 9.768], [5.747, 3.474, 6.338], [4.024, 5.313, 15.343], [4.978, 2.168, 6.878], [7.321, 6.7, 11.783], [9.326, 5.282, 12.856], [4.911, 2.234, 8.521], [9.001, 5.64, 6.485], [5.229, 7.929, 10.493], [5.216, 6.1, 6.298], [1.629, 1.094, 7.822], [1.492, 9.219, 13.239], [0.963, 3.523, 7.985], [3.367, 9.244, 15.569], [9.21, 7.289, 9.207], [5.268, 5.232, 14.22], [1.816, 1.126, 11.324], [6.805, 7.962, 10.883], [3.781, 5.815, 10.341], [4.396, 5.222, 12.837], [1.476, 10.095, 11.892], [6.573, 4.87, 8.391], [2.074, 9.091, 7.476], [6.896, 0.997, 13.021], [3.167, 0.993, 10.378], [2.296, 7.787, 13.107], [5.781, 0.923, 10.644], [7.026, 0.393, 11.526], [6.244, 4.941, 6.784], [4.938, 7.596, 6.826], [1.471, 7.997, 8.471], [6.199, 8.6, 7.098], [1.042, 6.544, 5.947], [1.518, 5.007, 5.663], [0.704, 3.779, 6.383], [9.855, 9.003, 18.613], [2.268, 9.864, 14.582], [6.333, 6.539, 21.019], [9.833, 4.016, 20.83], [6.361, 3.882, 18.687], [8.083, 5.424, 21.312], [8.079, 9.303, 22.765], [8.056, 10.404, 19.156], [6.333, 4.015, 20.828], [6.267, 7.818, 16.966], [2.833, 6.539, 21.021], [1.154, 7.788, 18.506], [4.582, 5.425, 21.311], [1.081, 0.176, 21.297], [8.086, 6.864, 22.832], [8.059, 5.16, 19.121], [9.832, 1.296, 21.011], [4.135, 0.338, 12.857], [0.428, 6.49, 14.748], [6.545, 2.524, 16.982], [2.745, 2.263, 17.208], [4.58, 9.304, 22.769], [4.583, 6.864, 22.835], [1.082, 5.13, 19.293], [6.33, 9.267, 20.816], [4.581, 4.05, 22.781], [9.833, 6.542, 21.01], [4.58, 1.608, 22.826], [9.833, 9.27, 20.814], [6.333, 8.014, 22.402], [4.524, 6.325, 17.18], [4.623, 10.407, 19.077], [2.833, 9.265, 20.815], [8.154, 6.441, 17.332], [9.831, 3.945, 18.733], [9.836, 2.519, 17.15], [6.507, 10.382, 17.096], [1.081, 5.424, 21.31], [9.833, 8.012, 22.397], [1.083, 4.051, 22.782], [1.082, 1.608, 22.828], [9.583, 8.047, 16.81], [2.833, 8.013, 22.402], [2.832, 1.291, 21.01], [3.178, 7.683, 15.979], [4.609, 1.251, 17.356], [9.832, 2.758, 22.41], [6.332, 2.757, 22.408], [3.078, 10.107, 17.001], [0.975, 1.356, 17.615], [8.081, 4.05, 22.784], [1.493, 4.698, 13.418], [2.831, 4.015, 20.826], [4.42, 7.84, 18.648], [6.333, 5.285, 17.211], [4.581, 0.175, 21.296], [1.078, 6.863, 22.832], [6.332, 1.292, 21.014], [8.15, 1.253, 17.619], [2.815, 3.882, 18.701], [8.082, 1.608, 22.83], [2.793, 8.964, 18.764], [1.166, 10.391, 19.088], [4.576, 5.158, 19.071], [4.95, 9.484, 15.193], [1.081, 9.303, 22.768], [2.384, 6.254, 14.313], [8.082, 0.178, 21.296], [7.639, 8.724, 14.872], [10.024, 5.543, 17.498], [6.316, 9.02, 18.673], [2.832, 2.757, 22.406], [9.512, 7.916, 15.007], [6.175, 3.972, 14.55], [4.888, 1.723, 15.373], [5.851, 6.709, 14.339], [1.038, 2.68, 19.043], [5.953, 2.864, 15.504], [0.061, 5.327, 13.664], [6.419, 9.046, 15.882], [8.32, 6.411, 15.284], [1.98, 3.457, 12.515], [1.082, 6.135, 18.045], [8.097, 7.895, 18.835], [4.649, 2.68, 18.758], [10.481, 8.955, 13.838], [9.84, 0.049, 17.291], [5.331, 0.507, 13.917], [7.184, 7.237, 14.601], [8.075, 2.649, 19.016]]}, "structure_after_r2SCAN": {"cell_angstrom": [10.5, 10.5, 28.0], "elements": "O O Si O Si O O O O O Si Si O O O O O O O Si O O Si O O O O O Si O O O O Si O Si O Si O O Si O O O Si O O O Si O Si Si Si Si Si O O O O O O O O O Si Si Si Si O Si O Si Hf O O O Hf Hf O O O O O O Hf Hf O O O O O O O O O O O O O O O Hf Hf O O Hf Hf O O Hf Hf O O O Hf O O Hf Hf Hf O Hf O O O O O Hf O O Hf Hf O Hf O O O O Hf Hf O O Hf Hf Ti O O O O Be Be Be O Be Be O O O O Ti Be O", "tags": "000100110111100000111011001101010000010101100100101111111100111110000000112212212121222121111221222222112111122221221122112121122211211112121112111111111111111111", "positions_angstrom": [[3.497, 2.172, 6.263], [4.709, 10.22, 8.59], [0.591, 2.062, 8.625], [7.432, 2.581, 9.207], [2.102, 1.363, 6.273], [1.678, 7.81, 5.165], [0.789, 1.815, 10.202], [3.092, 3.53, 11.545], [9.574, 1.588, 8.281], [8.425, 0.622, 10.613], [6.856, 3.975, 9.71], [8.681, 5.717, 11.546], [5.574, 3.965, 10.707], [1.025, 2.388, 5.608], [9.637, 4.157, 6.356], [4.038, 8.484, 5.817], [7.383, 0.137, 8.232], [5.687, 0.768, 6.423], [2.712, 5.644, 17.206], [4.19, 4.59, 11.239], [9.701, 6.516, 10.567], [10.448, 8.305, 8.898], [4.578, 1.016, 9.578], [8.019, 4.59, 10.633], [1.365, 6.654, 7.546], [8.922, 6.267, 7.977], [7.779, 7.941, 9.635], [2.424, 7.91, 9.801], [2.509, 8.99, 5.923], [6.858, 9.301, 11.738], [2.26, 10.498, 5.398], [1.59, 1.913, 12.65], [4.19, 7.248, 8.194], [8.236, 1.189, 9.1], [9.948, 6.637, 5.63], [6.011, 10.142, 7.564], [7.526, 5.428, 5.936], [3.897, 7.202, 9.753], [5.747, 3.474, 6.338], [4.093, 5.156, 15.205], [4.978, 2.168, 6.878], [7.442, 6.789, 11.991], [9.427, 5.192, 12.825], [4.911, 2.234, 8.521], [9.001, 5.64, 6.485], [5.23, 7.698, 10.57], [5.216, 6.1, 6.298], [1.629, 1.094, 7.822], [1.571, 9.146, 12.992], [0.963, 3.523, 7.985], [3.481, 9.263, 15.293], [9.224, 7.273, 9.209], [5.308, 5.21, 14.069], [1.843, 1.13, 11.27], [6.797, 7.914, 10.933], [3.65, 5.696, 10.223], [4.415, 5.396, 12.714], [1.551, 10.048, 11.678], [6.573, 4.87, 8.391], [2.074, 9.091, 7.476], [6.998, 1.039, 12.938], [3.191, 1.054, 10.338], [2.368, 7.713, 12.89], [5.823, 0.946, 10.601], [7.063, 0.388, 11.46], [6.244, 4.941, 6.784], [4.938, 7.596, 6.826], [1.471, 7.997, 8.471], [6.199, 8.6, 7.098], [1.042, 6.544, 5.947], [1.518, 5.007, 5.663], [0.704, 3.779, 6.383], [10.003, 9.11, 18.296], [2.328, 9.803, 14.336], [6.497, 6.633, 20.715], [9.997, 4.11, 20.525], [6.519, 3.962, 18.388], [8.246, 5.518, 21.007], [8.242, 9.397, 22.461], [8.21, 10.524, 18.851], [6.496, 4.109, 20.523], [6.462, 7.899, 16.727], [2.996, 6.632, 20.716], [1.284, 7.889, 18.205], [4.746, 5.519, 21.007], [1.245, 0.27, 20.993], [8.249, 6.958, 22.527], [8.216, 5.255, 18.841], [9.995, 1.39, 20.707], [4.156, 0.432, 12.703], [0.541, 6.528, 14.593], [6.697, 2.609, 16.684], [2.907, 2.357, 16.935], [4.744, 9.398, 22.464], [4.746, 6.957, 22.53], [1.236, 5.232, 19.002], [6.493, 9.361, 20.511], [4.744, 4.144, 22.476], [9.996, 6.636, 20.705], [4.744, 1.702, 22.521], [9.996, 9.364, 20.509], [6.497, 8.108, 22.097], [4.749, 6.42, 16.817], [4.782, 10.508, 18.792], [2.996, 9.359, 20.51], [8.295, 6.538, 17.076], [9.99, 4.043, 18.424], [9.987, 2.64, 16.857], [6.67, 10.456, 16.78], [1.245, 5.518, 21.006], [9.996, 8.106, 22.092], [1.247, 4.144, 22.478], [1.245, 1.702, 22.524], [9.663, 8.166, 16.506], [2.996, 8.107, 22.098], [2.995, 1.385, 20.705], [3.336, 7.695, 15.69], [4.739, 1.34, 17.092], [9.996, 2.852, 22.105], [6.496, 2.851, 22.103], [3.228, 10.155, 16.707], [1.123, 1.471, 17.301], [8.244, 4.144, 22.479], [1.551, 4.593, 13.45], [2.994, 4.108, 20.522], [4.573, 7.942, 18.328], [6.528, 5.346, 16.924], [4.744, 0.269, 20.991], [1.241, 6.957, 22.527], [6.495, 1.385, 20.709], [8.31, 1.364, 17.3], [2.976, 4.004, 18.385], [8.245, 1.702, 22.525], [2.94, 9.03, 18.465], [1.331, 10.502, 18.787], [4.749, 5.256, 18.762], [5.064, 9.501, 14.937], [1.244, 9.397, 22.463], [2.485, 6.221, 14.153], [8.246, 0.272, 20.992], [7.704, 8.694, 14.541], [10.176, 5.666, 17.232], [6.483, 9.131, 18.376], [2.996, 2.851, 22.101], [9.578, 7.926, 14.712], [6.283, 3.976, 14.209], [5.001, 1.796, 15.134], [5.843, 6.676, 14.47], [1.194, 2.788, 18.739], [6.104, 2.896, 15.211], [0.153, 5.281, 13.64], [6.566, 9.073, 15.582], [8.41, 6.42, 15.024], [2.021, 3.345, 12.584], [1.241, 6.247, 17.757], [8.264, 8.002, 18.588], [4.808, 2.781, 18.472], [10.536, 8.92, 13.532], [9.998, 0.158, 16.986], [5.391, 0.545, 13.73], [7.249, 7.195, 14.272], [8.235, 2.744, 18.718]]}, "run_times": ["melt and quench of 2 cells with the learned potential PET-MAD, 64 runs (162 atoms): 3,351 to 7,059 s each on 4 vCPUs (AMD EPYC).", "r²SCAN relaxation, 128 runs (162 atoms): 124 to 1,234 s each on 16 vCPUs (AMD EPYC, Intel Xeon).", "HSE06 single point, 4 runs (162 atoms): 381 to 1,154 s each on 16 vCPUs (AMD EPYC, Intel Xeon)."]}